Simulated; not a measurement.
{"formula": "SrS3", "space_group": "P-42_1m", "property": "point defect", "of": {"defect": "As on S's site", "site": ["S", "2c", 0, 0.5, 0.1936]}, "method": {"name": "DD-RSH-CAM supercell at one k-point, with the atoms held where r²SCAN left them after a search in PBEsol, and corrected for its size", "program": "VASP 6.6.1, with our DFT code for the band gap and the permittivities, and pydefect 0.10.1 for the correction", "known_error": "Four deep acceptors' levels were 0.4 to 1.2 eV deeper than measured."}, "notes": ["Charges from +1 to −1 were calculated, in a supercell of 48 atoms whose images lie 9.5 Å apart. There, at one mean-value k-point, away from Γ, VASP relaxed eleven defect structures with PBEsol, and then, with r²SCAN, the best at each charge that the defect held. A relaxation stops, often at its first step in the second functional, once it is predicted to gain under 4 meV more in the first or 8 meV in the second, and that gain is counted. One that runs out of steps may have up to 50 meV left. The size correction (after Kumagai and Oba) uses a static permittivity of 11.3 to 14.2 by axis. Of two sites it is on the one that is lowest at a charge of −1, by 1.30 eV in PBEsol. Its other charges were started only there, and on another site its levels may differ.", "Only the nearest neighbours are listed, so longer bonds may be left out.", "The remaining notes are on the crystal's structure and ground state.", "The gap in r²SCAN is typically 20 to 30% too narrow, by our tests."], "caution": "Some of these results are doubtful; see the notes after them.", "values": {"host_band_gap_eV": 3.05, "stable_charges": [1, 0, -1], "transition_levels": [{"charges": "+1/0", "above_valence_band_eV": 0.72, "below_conduction_band_eV": 2.32}, {"charges": "0/-1", "above_valence_band_eV": 1.6, "below_conduction_band_eV": 1.45}]}, "structure": {"cell": {"a": 6.752, "c": 3.961}, "sites": [["Sr", "2a", 0, 0, 0], ["S", "2c", 0, 0.5, 0.1936], ["S", "4e", 0.1846, 0.6846, 0.4734]], "relaxed_in": "r²SCAN", "starting_structure": "a calculated one from the Materials Cloud three-dimensional crystals database, as copied in the data set Massive Atomic Diversity"}, "ground_state": {"method": "r²SCAN", "program": "our DFT code", "energy_above_hull_meV_per_atom": 40, "magnetic_order": "none"}, "notes_on_the_results": {"notes": ["VASP then ran DD-RSH-CAM on three of the defect's structures and on the perfect cell, with the atoms held. Those are the states that were stable in r²SCAN or might become so, and the hybrid hasn't tested any other charge. The valence-band top is the perfect cell's highest level, moved by r²SCAN's step from its k-point to the true top, and the gap of 3.0 eV is DD-RSH-CAM's by our DFT code. DD-RSH-CAM's share of exact exchange falls from 100% at short range to 18% at long range, which is the inverse of the crystal's electronic permittivity, and is half way between at 0.4 Å.", "As the Fermi level rises through the gap, the defect's charge goes from +1 to 0, then −1. (+1/0) lies 0.72 eV above the valence-band top and 2.32 eV below the conduction-band bottom. (0/−1) lies 1.60 eV above the valence-band top and 1.45 eV below the conduction-band bottom.", "Counting from the valence-band top, the study from r²SCAN's energies, in HSE06's gap of 2.6 eV, has (0/−1) at 1.32 eV. That puts (0/−1) 1.26 eV below HSE06's conduction-band bottom.", "At a charge of −1, it has 2 S at 2.26 Å, where S had 2 S at 2.08 Å. At a charge of 0, with one unpaired electron and 58% of the atoms' spin on one As, it has 2 S at 2.21 Å, where S had 2 S at 2.08 Å. At a charge of +1, it has 3 S at 2.13 to 2.50 Å, where S had 2 S at 2.08 Å, and lies 0.7 Å off the site.", "In the study in r²SCAN, the last hole at a charge of +1 is bound hardly more deeply, if at all, than one that traps itself in the perfect crystal, which gains perhaps 0.19 eV with its self-interaction avoided. So it may belong or pass to the host, and that charge may not be stable.", "The remaining notes are on the crystal's structure and ground state.", "Another structure of this formula, one from the Materials Project in space group Aea2, lies 7 meV per atom below the crystal."]}, "run_times": {"this_property": ["Our DFT code, r²SCAN DFPT permittivity and Born charges with their ground state (8 atoms, 80 k-points, further k-points of its own for the field's response): 26 s on 4 vCPUs (AMD EPYC).", "Our DFT code, RPA@r²SCAN dielectric matrix at one q-point with its ground state (8 atoms, 2 k-points, 753 empty bands, 150 eV screening cutoff): 10 s on 16 vCPUs (AMD EPYC).", "Our DFT code, DD-RSH-CAM single point (8 atoms, 54 k-points): 23 s on 16 vCPUs (AMD EPYC).", "Our DFT code, DD-RSH-CAM's screened stand-in single point with band energies (8 atoms, 54 k-points, bands at 3 k-points): 33 s on 16 vCPUs (AMD EPYC).", "Our DFT code, r²SCAN single point (8 atoms, 48 k-points): 5 s on 4 vCPUs (AMD EPYC).", "Our DFT code, HSE06 single point with band energies (8 atoms, 54 k-points, bands at 3 k-points): 29 s on 16 vCPUs (AMD EPYC).", "Our DFT code, r²SCAN single point with band energies (8 atoms, 108 k-points, bands at 4 k-points): 8 s on 4 vCPUs (AMD EPYC).", "Our DFT code, r²SCAN DFPT Γ-point phonons, permittivity and Born charges with their ground state (8 atoms, 80 k-points, further k-points of its own for the field's response): 18 s on 16 vCPUs (AMD EPYC).", "pydefect, finite-size charge corrections, 12 runs: 2 s each on 4 vCPUs, summing to 24 s.", "Its runs, timed or not, include those on the perfect crystal, and the semilocal search for the defect's structures."]}}